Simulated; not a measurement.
{"formula": "Ca4NF5", "space_group": "Immm", "property": "elastic stiffness", "method": {"name": "r²SCAN, from the stresses under strains of about 1% with the atoms relaxed, at 0 K", "program": "dft", "known_error": "In our tests of r²SCAN on semiconductors and insulators without moments, the bulk modulus was typically 6% from the measured one (167 crystals), and the shear modulus 4%, mostly too high (57)."}, "notes": ["The constants are the independent ones, in Voigt's notation, with x along a and y in the plane of a and b.", "The first three moduli are a polycrystal's, as Hill's means of Reuss's and Voigt's bounds, and they give the sound speeds and the Debye temperature. The hydrostatic bulk modulus is a single crystal's, in the limit of zero pressure. The minimum conductivity is Cahill's estimate of what vibrations alone would carry in the same solid fully disordered, at high temperature, and isn't the crystal's.", "An elastically stable crystal can still have unstable vibrations.", "The remaining notes are on the crystal's structure and ground state.", "The gap of a halide in r²SCAN is typically 25 to 35% too narrow, by our tests."], "structure": {"cell": {"a": 3.558, "b": 6.419, "c": 13.061}, "sites": [["Ca", "4g", 0, 0.254, 0], ["Ca", "4i", 0, 0, 0.3105], ["N", "2c", 0.5, 0.5, 0], ["F", "2b", 0, 0.5, 0.5], ["F", "8l", 0, 0.2644, 0.175]], "relaxed_in": "r²SCAN", "starting_structure": "a calculated one from the Alexandria database"}, "values": {"bulk_modulus_GPa": 72.5, "shear_modulus_GPa": 42.4, "young_modulus_GPa": 106, "poisson_ratio": 0.26, "elastically_stable": true, "elastic_constants_GPa": {"C11": 155, "C12": 36.2, "C13": 47.0, "C22": 127, "C23": 33.3, "C33": 142, "C44": 24.1, "C55": 49.3, "C66": 45.1}, "density_g_per_cm3": 3.0, "hydrostatic_bulk_modulus_GPa": 72.1, "bulk_modulus_bounds_GPa": [72.1, 73.0], "shear_modulus_bounds_GPa": [40.5, 44.2], "universal_anisotropy_index": 0.46, "bulk_over_shear_modulus": 1.71, "young_moduli_along_x_y_z_GPa": [134, 115, 123], "linear_compressibilities_along_x_y_z_per_TPa": [3.8, 5.59, 4.49], "longitudinal_sound_speed_km_per_s": 6.56, "transverse_sound_speed_km_per_s": 3.76, "mean_sound_speed_km_per_s": 4.18, "debye_temperature_K": 505, "minimum_lattice_thermal_conductivity_W_per_m_K": 1.3}, "ground_state": {"method": "r²SCAN", "program": "dft", "energy_above_hull_meV_per_atom": 39, "magnetic_order": "none"}, "run_times": {"this_property": ["r²SCAN relaxation in a fixed cell for the elastic constants, 6 runs (10 atoms, 135 k-points): from 8 s to 11 s (both of those: 4 steps) on 16 vCPUs (AMD EPYC), summing to 56 s.", "r²SCAN relaxation in a fixed cell for the elastic constants (10 atoms, 135 k-points, 1 step): 10 s on 4 vCPUs (AMD EPYC).", "Together these used 16 vCPU-minutes."]}}